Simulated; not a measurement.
{"formula": "LaY2Pt", "space_group": "Cmcm", "property": "relaxed structure and formation energy", "method": {"name": "r²SCAN", "program": "dft", "known_error": "On alloys and other crystals with few anions or none in our tests, it missed measured formation enthalpies by 0.05 eV per atom and volumes by 1.5% on average. Its competing phases and elements may have used any of our builds. Put on one zero, their energies agreed within 0.13 meV per atom in nine of ten, but about one magnetic run in fifty ended in another state."}, "notes": ["A learned potential took the relaxation's first steps, and DFT finished it. No distortion of lower symmetry was looked for, except any that an order of spins or orbitals brings, so the crystal may be unstable against one.", "The values with spin–orbit coupling rest on a further run, with no atom moved and the spins started along c. All the others leave it out.", "The hull is built from a list of measured and predicted phases of these elements, in the same method. Most of those were relaxed by a learned potential and then loosely by DFT, which in a few left the potential's cell as it was.", "In our tests the cohesive energies of 22 transition metals missed by 0.4 eV per atom on average, and a compound carries its elements' errors in proportion.", "The states at the Fermi level are averaged over about 0.1 eV.", "The formation energy is relative to double hcp La, hcp Y (ferromagnetic in r²SCAN, unlike the real metal; the moments lower that metal by about 40 meV per Y atom) and fcc Pt."], "caution": "Some of these results are doubtful; see the notes after them.", "structure": {"cell": {"a": 3.84, "b": 12.71, "c": 9.685}, "sites": [["La", "4c", 0, 0.0757, 0.25], ["Y", "8f", 0, 0.3573, 0.0679], ["Pt", "4c", 0, 0.7599, 0.25]], "relaxed_in": "r²SCAN", "before_relaxation": {"source": "a calculated one from the Alexandria database", "space_group": "Cmcm", "cell": {"a": 3.842, "b": 12.57, "c": 9.573}, "sites": [["La", "4c", 0, 0.0703, 0.25], ["Y", "8f", 0, 0.3596, 0.0655], ["Pt", "4c", 0, 0.7594, 0.25]]}}, "values": {"formation_energy_eV_per_atom": -0.695, "energy_above_hull_meV_per_atom": 53, "cohesive_energy_eV_per_atom": 5.16, "band_gap_eV": 0.0, "states_at_fermi_level_per_eV_per_atom": 0.89, "unenhanced_sommerfeld_coefficient_mJ_per_K2_per_mol_of_atoms": 2.11, "density_g_per_cm3": 7.19, "volume_Å3_per_atom": 29.54, "magnetic_order": "ferromagnetic", "kind_of_order_is_decided_in_this_method": false, "net_moment_μB_per_formula_unit": 1.05, "formation_energy_with_spin_orbit_eV_per_atom": -0.689, "band_gap_with_spin_orbit_eV": 0.0, "states_at_fermi_level_with_spin_orbit_per_eV_per_atom": 0.9, "dimensions_of_bonding": 3, "is_polar": false, "nearest_neighbours_Å": {"Y–Pt": 2.89, "La–Pt": 3.03}, "neighbours": {"La": "2 Pt at 3.03 Å (79° apart), 8 Y (4 at 3.73 and 4 at 3.81 Å) and 2 La at 3.84 Å", "Y": "3 Pt (2 at 2.89 and 1 at 3.42 Å, the nearest two 83° apart), 3 Y (1 at 3.53 and 2 at 3.58 Å) and 4 La (2 at 3.73 and 2 at 3.81 Å)", "Pt": "6 Y (4 at 2.89 and 2 at 3.42 Å) and 2 La at 3.03 Å"}, "shortest_distances_of_other_pairs_Å": {"Pt–Pt": 3.84}, "lowest_mixture_of_other_formulas": [{"formula": "Y2Pt", "space_group": "Pnma", "share_of_atoms": 0.75, "formation_energy_eV_per_atom": -0.998, "structure_is_from": "the Materials Project"}, {"formula": "La", "share_of_atoms": 0.25}], "energy_above_that_mixture_meV_per_atom": 53}, "notes_on_the_results": {"notes": ["Another structure of this formula, one from Alexandria in space group Pnma, lies 30 meV per atom below the crystal. That structure has a formation energy of −0.725 eV per atom and 29.8 Å³ per atom, and is listed with 16 atoms in its primitive cell. On its own mesh of k-points, that structure's gap is zero in r²SCAN.", "The magnetic order is undecided, since a rougher run with opposed spins, which are slight within the atomic spheres, ended near or below parallel spins and wasn't followed up. DFT often gives a metal weak moments that the real one lacks, so this one's may not be real."]}, "run_times": {"relaxation_and_ground_state": ["The learned potential PET-MAD, first guess at the structure, which DFT may not use (8 atoms): 16 s on 4 vCPUs (AMD EPYC).", "r²SCAN single point, 11 runs (8 atoms): from 16 s (180 k-points, light settings) to 80 s (180 k-points, spin-polarised, light settings) on 4 vCPUs (Intel Xeon), summing to 9.2 min.", "r²SCAN single point, 2 runs (8 atoms, spin-polarised): 28 s (180 k-points, light settings) and 38 s (432 k-points) on 16 vCPUs (Intel Xeon).", "r²SCAN relaxation, 2 runs (8 atoms, 160 k-points): 9 s (6 steps) and 53 s (spin-polarised, 5 steps) on 16 vCPUs.", "r²SCAN single point with band energies (8 atoms, 432 k-points, bands at 168 k-points, spin-polarised): 18 s on 16 vCPUs (AMD EPYC).", "r²SCAN single point with density of states (8 atoms, 96 k-points, 768-point k-mesh for the density of states, spin-polarised): 55 s on 16 vCPUs (Intel Xeon).", "r²SCAN+SOC single point with density of states (8 atoms, 96 k-points, 768-point k-mesh for the density of states): 35 s on 16 vCPUs (AMD EPYC).", "Together these used 1.7 vCPU-hours."]}}